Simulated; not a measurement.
{"formula": "HfPtAu", "space_group": "P4/nmm", "property": "relaxed structure and formation energy", "method": {"name": "r²SCAN", "program": "dft", "known_error": "On alloys and other crystals with few anions or none in our tests, it missed measured formation enthalpies by 0.05 eV per atom and volumes by 1.5% on average. Its competing phases and elements may have used one too. Put on one zero, their energies agreed within 0.13 meV per atom in nine of ten, but about one magnetic run in fifty ended in another state."}, "notes": ["A learned potential took the relaxation's first steps, and DFT finished it. No distortion of lower symmetry was looked for, except any that an order of spins or orbitals brings, so the crystal may be unstable against one.", "The values with spin–orbit coupling rest on a further run, with no atom moved. All the others leave it out.", "The hull is built from a list of measured and predicted phases of these elements, in the same method. Most of those were relaxed by a learned potential and then loosely by DFT, which in a few left the potential's cell as it was.", "In our tests the cohesive energies of 22 transition metals missed by 0.4 eV per atom on average, and a compound carries its elements' errors in proportion.", "The states at the Fermi level are averaged over about 0.1 eV.", "The formation energy is relative to hcp Hf, fcc Pt and fcc Au.", "Our list of phases has no other structure of this formula, so none was compared."], "values": {"formation_energy_eV_per_atom": -0.979, "energy_above_hull_meV_per_atom": 0, "cohesive_energy_eV_per_atom": 6.13, "band_gap_eV": 0.0, "states_at_fermi_level_per_eV_per_atom": 0.29, "unenhanced_sommerfeld_coefficient_mJ_per_K2_per_mol_of_atoms": 0.68, "density_g_per_cm3": 17.77, "volume_Å3_per_atom": 17.77, "magnetic_order": "none", "formation_energy_with_spin_orbit_eV_per_atom": -0.979, "band_gap_with_spin_orbit_eV": 0.0, "states_at_fermi_level_with_spin_orbit_per_eV_per_atom": 0.28, "dimensions_of_bonding": 3, "is_polar": false, "nearest_neighbours_Å": {"Hf–Pt": 2.77, "Pt–Au": 2.81}, "neighbours": {"Hf": "5 Pt (4 at 2.77 and 1 at 2.83 Å), 5 Au (4 at 2.94 and 1 at 3.01 Å) and 4 Hf at 3.51 Å", "Pt": "5 Hf (4 at 2.77 and 1 at 2.83 Å), 1 Au at 2.81 Å and 4 Pt at 2.95 Å", "Au": "1 Pt at 2.81 Å, 4 Au at 2.87 Å and 5 Hf (4 at 2.94 and 1 at 3.01 Å)"}, "lowest_mixture_of_other_formulas": [{"formula": "Hf2Pt3Au", "space_group": "P4mm", "share_of_atoms": 0.5, "formation_energy_eV_per_atom": -1.068, "structure_is_from": "OQMD"}, {"formula": "Hf2PtAu3", "space_group": "P4mm", "share_of_atoms": 0.5, "formation_energy_eV_per_atom": -0.809, "structure_is_from": "OQMD"}], "energy_above_that_mixture_meV_per_atom": -40}, "structure": {"origin_choice": 2, "cell": {"a": 3.509, "c": 8.659}, "sites": [["Hf", "2c", 0.25, 0.25, 0.2353], ["Pt", "2c", 0.25, 0.25, 0.9081], ["Au", "2c", 0.25, 0.25, 0.5832]], "relaxed_in": "r²SCAN", "before_relaxation": {"source": "a calculated one from the Open Quantum Materials Database", "space_group": "P4/nmm", "origin_choice": 2, "cell": {"a": 3.519, "c": 8.71}, "sites": [["Hf", "2c", 0.25, 0.25, 0.2347], ["Pt", "2c", 0.25, 0.25, 0.9092], ["Au", "2c", 0.25, 0.25, 0.5844]]}}, "notes_on_the_results": {"notes": ["The relaxed crystal is itself among the listed phases, one from OQMD.", "No lower state came from starting with parallel spins."]}, "run_times": {"relaxation_and_ground_state": ["The learned potential PET-MAD, first guess at the structure, which DFT may not use (6 atoms): 15 s on 4 vCPUs (AMD EPYC).", "r²SCAN single point, 5 runs (6 atoms): from 9 s (294 k-points, light settings) to 16 s (784 k-points) on 4 vCPUs (AMD EPYC), summing to 62 s.", "r²SCAN relaxation (6 atoms, 384 k-points, 5 steps): 19 s on 4 vCPUs (AMD EPYC).", "r²SCAN single point with band energies (6 atoms, 384 k-points, bands at 205 k-points): 19 s on 4 vCPUs (AMD EPYC).", "r²SCAN single point with density of states (6 atoms, 216 k-points, 1,728-point k-mesh for the density of states): 16 s on 4 vCPUs (AMD EPYC).", "r²SCAN+SOC single point with density of states (6 atoms, 216 k-points, 1,728-point k-mesh for the density of states): 17 s on 16 vCPUs (AMD EPYC).", "Together these used 13 vCPU-minutes."]}}